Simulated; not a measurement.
{"formula": "C28H34Cl4Cu2N4O2", "space_group": "P1", "property": "electric field gradients and quadrupole couplings", "method": {"name": "r²SCAN+rVV10", "program": "dft", "known_error": "In our tests on 74 crystals, none a known magnet or with a U, 83 quadrupole couplings lay typically 10% from the measured ones, but small ones can be far off, and in four salts with nearly degenerate d orbitals Fe's Mössbauer splittings were mostly 1.6 to 3 times too large."}, "notes": ["The gradients are for atoms at rest. Vzz is the tensor's principal value of largest size. A coupling is the size of eQVzz/h, for the isotope's tabulated quadrupole moment Q (Stone, IAEA, INDC(NDS)-0833, 2021). A site's number counts its element's sites in the structure's order.", "The gradients are those of the magnetic state, whose order, uneven filling of the orbitals or slight distortion can give a site a gradient or an asymmetry that the structure's symmetry forbids. Where it makes a site's atoms differ, the largest is given. An NQR line leaves out the hyperfine field of that order, which would split it.", "Our tests had no ²H, and no ¹⁴N in a molecule. Where water or a CH₃, NH₃ or NH₄ group turns, a measured coupling is an average, and can be far smaller.", "The remaining notes are on the crystal's structure and ground state.", "r²SCAN binds monovalent Cu in oxides too weakly against divalent Cu and the metal, by about 0.1 eV for each Cu atom in our test against measurement. So it makes Cu₂O unstable against CuO and Cu, though the real one is stable. r²SCAN binds monovalent Cu in halides too weakly against divalent Cu and the metal, by 0.3 to 0.5 eV for each Cu atom in our tests against measurement. So it makes the real CuCl, CuBr and CuI unstable, and halides with less Cu too stable.", "Without a U, the gap in r²SCAN+rVV10 of a compound with moments on an open d shell can be several times too narrow.", "r²SCAN+rVV10 can choose the wrong magnetic order, or give one to a crystal that really has none."], "caution": "Some of these results are doubtful; see the notes after them.", "structure": {"cell": {"a": 5.588, "b": 6.86, "c": 19.121, "alpha": 90.64, "beta": 93.79, "gamma": 104.31}, "sites": [["N", "1a", -0.0056, -0.0072, 0.0007], ["N", "1a", 0.0104, 0.0779, 0.1342], ["N", "1a", 0.6369, 0.9129, 0.2185], ["N", "1a", 0.6629, 0.9752, 0.3529], ["H", "1a", 0.0548, 0.6394, 0.5514], ["H", "1a", 0.0539, 0.4913, 0.67], ["H", "1a", 0.043, 0.2342, 0.68], ["H", "1a", 0.1707, 0.0353, 0.9094], ["H", "1a", 0.2005, 0.2344, 0.221], ["H", "1a", 0.1525, 0.0201, 0.6191], ["H", "1a", 0.2219, 0.2893, 0.3318], ["H", "1a", 0.201, 0.9595, 0.531], ["H", "1a", 0.2225, 0.6981, 0.8795], ["H", "1a", 0.296, 0.4975, 0.7728], ["H", "1a", 0.3252, 0.4866, 0.4646], ["H", "1a", 0.3054, 0.4766, 0.9031], ["H", "1a", 0.3327, 0.9966, 0.7561], ["H", "1a", 0.4065, 0.3695, 0.5888], ["H", "1a", 0.4562, 0.28, 0.4632], ["H", "1a", 0.4284, 0.7753, 0.6659], ["H", "1a", 0.4226, 0.7014, 0.0226], ["H", "1a", 0.4459, 0.7579, 0.1317], ["H", "1a", 0.4716, 1.0163, 0.843], ["H", "1a", 0.5034, 0.8973, 0.4454], ["H", "1a", 0.6628, 0.6459, 0.6803], ["H", "1a", 0.6463, 0.1221, 0.7738], ["H", "1a", 0.7559, 0.5724, 0.3207], ["H", "1a", 0.5991, 0.481, 0.2536], ["H", "1a", 0.7452, 0.4784, 0.7621], ["H", "1a", 0.7406, 0.4539, 0.8548], ["H", "1a", 0.7412, 0.9109, 0.6775], ["H", "1a", 0.7146, 0.0131, 0.563], ["H", "1a", 0.7392, 0.5187, 0.554], ["H", "1a", 0.7671, 0.3098, 0.6597], ["H", "1a", 0.8987, 0.4899, 0.4793], ["H", "1a", 0.9969, 0.839, 0.7969], ["H", "1a", 1.0528, 0.4997, 0.0963], ["H", "1a", 0.8951, 0.4065, 0.0296], ["Cu", "1a", 0.2527, 0.1903, 0.0615], ["Cu", "1a", 0.3989, 0.789, 0.2903], ["C", "1a", -0.0092, 0.3254, 0.5712], ["C", "1a", 0.0315, 0.1275, 0.2018], ["C", "1a", 0.0657, 0.2036, 0.3583], ["C", "1a", 0.0721, 0.2106, 0.4309], ["C", "1a", 0.1387, 0.0638, 0.5647], ["C", "1a", 0.2469, 0.2911, 0.5544], ["C", "1a", 0.291, 0.3268, 0.4769], ["C", "1a", 0.3735, 0.6225, 0.8795], ["C", "1a", 0.4476, 0.5957, 0.8052], ["C", "1a", 0.5012, 0.9929, 0.7881], ["C", "1a", 0.5902, 0.7437, 0.9248], ["C", "1a", 0.5808, 0.801, 0.7736], ["C", "1a", 0.5859, 0.7742, -0.0037], ["C", "1a", 0.6053, 0.7805, 0.6951], ["C", "1a", 0.615, 0.8647, 0.1508], ["C", "1a", 0.6666, 0.9858, 0.4226], ["C", "1a", 0.7029, 0.5433, 0.8105], ["C", "1a", 0.7915, 0.8992, 0.0329], ["C", "1a", 0.8172, 0.7744, 0.8172], ["C", "1a", 0.8074, 0.8314, 0.8925], ["C", "1a", 0.8034, 0.9464, 0.1075], ["C", "1a", 0.8441, 0.0441, 0.2453], ["C", "1a", 0.8601, 0.081, 0.3209], ["C", "1a", 0.8668, 0.0998, 0.4636], ["C", "1a", 0.8823, 0.1035, 0.5417], ["C", "1a", 0.9146, 0.5008, 0.5364], ["C", "1a", 0.9633, 0.3395, 0.6497], ["C", "1a", 1.0016, 0.9581, 0.9322], ["O", "1a", 0.0667, 0.4558, 0.0485], ["O", "1a", 0.5846, 0.5238, 0.3015], ["Cl", "1a", 0.099, 0.6344, 0.2094], ["Cl", "1a", 0.1294, 0.7158, 0.3754], ["Cl", "1a", 0.5275, 0.2518, 0.9771], ["Cl", "1a", 0.5491, 0.3567, 0.1412]], "relaxed_in": "r²SCAN+rVV10", "starting_structure": "a measured one from the Crystallography Open Database"}, "values": {"sites": {"N1": {"Vzz_1e21_V_per_m2": -5.27, "asymmetry": 0.07, "isotope": "14N", "quadrupole_coupling_size_MHz": 2.61, "highest_NQR_line_MHz": 2.0}, "N2": {"Vzz_1e21_V_per_m2": -6.39, "asymmetry": 0.25, "isotope": "14N", "quadrupole_coupling_size_MHz": 3.16, "highest_NQR_line_MHz": 2.57}, "N3": {"Vzz_1e21_V_per_m2": -6.4, "asymmetry": 0.26, "isotope": "14N", "quadrupole_coupling_size_MHz": 3.16, "highest_NQR_line_MHz": 2.58}, "N4": {"Vzz_1e21_V_per_m2": -5.39, "asymmetry": 0.07, "isotope": "14N", "quadrupole_coupling_size_MHz": 2.66, "highest_NQR_line_MHz": 2.04}, "H1": {"Vzz_1e21_V_per_m2": 2.81, "asymmetry": 0.03, "isotope": "2H", "quadrupole_coupling_size_MHz": 0.194, "highest_NQR_line_MHz": 0.147}, "H2": {"Vzz_1e21_V_per_m2": 2.79, "asymmetry": 0.03, "isotope": "2H", "quadrupole_coupling_size_MHz": 0.193, "highest_NQR_line_MHz": 0.146}, "H3": {"Vzz_1e21_V_per_m2": 2.82, "asymmetry": 0.03, "isotope": "2H", "quadrupole_coupling_size_MHz": 0.195, "highest_NQR_line_MHz": 0.147}, "H4": {"Vzz_1e21_V_per_m2": 2.76, "asymmetry": 0.07, "isotope": "2H", "quadrupole_coupling_size_MHz": 0.191, "highest_NQR_line_MHz": 0.146}, "H5": {"Vzz_1e21_V_per_m2": 2.76, "asymmetry": 0.08, "isotope": "2H", "quadrupole_coupling_size_MHz": 0.191, "highest_NQR_line_MHz": 0.147}, "H6": {"Vzz_1e21_V_per_m2": 2.85, "asymmetry": 0.03, "isotope": "2H", "quadrupole_coupling_size_MHz": 0.197, "highest_NQR_line_MHz": 0.149}, "H7": {"Vzz_1e21_V_per_m2": 2.72, "asymmetry": 0.08, "isotope": "2H", "quadrupole_coupling_size_MHz": 0.188, "highest_NQR_line_MHz": 0.145}, "H8": {"Vzz_1e21_V_per_m2": 2.76, "asymmetry": 0.02, "isotope": "2H", "quadrupole_coupling_size_MHz": 0.19, "highest_NQR_line_MHz": 0.144}, "H9": {"Vzz_1e21_V_per_m2": 2.77, "asymmetry": 0.03, "isotope": "2H", "quadrupole_coupling_size_MHz": 0.191, "highest_NQR_line_MHz": 0.145}, "H10": {"Vzz_1e21_V_per_m2": 2.78, "asymmetry": 0.01, "isotope": "2H", "quadrupole_coupling_size_MHz": 0.192, "highest_NQR_line_MHz": 0.145}, "H11": {"Vzz_1e21_V_per_m2": 2.66, "asymmetry": 0.02, "isotope": "2H", "quadrupole_coupling_size_MHz": 0.184, "highest_NQR_line_MHz": 0.139}, "H12": {"Vzz_1e21_V_per_m2": 2.68, "asymmetry": 0.04, "isotope": "2H", "quadrupole_coupling_size_MHz": 0.185, "highest_NQR_line_MHz": 0.14}, "H13": {"Vzz_1e21_V_per_m2": 2.81, "asymmetry": 0.02, "isotope": "2H", "quadrupole_coupling_size_MHz": 0.194, "highest_NQR_line_MHz": 0.147}, "H14": {"Vzz_1e21_V_per_m2": 2.78, "asymmetry": 0.02, "isotope": "2H", "quadrupole_coupling_size_MHz": 0.192, "highest_NQR_line_MHz": 0.145}, "H15": {"Vzz_1e21_V_per_m2": 2.73, "asymmetry": 0.03, "isotope": "2H", "quadrupole_coupling_size_MHz": 0.188, "highest_NQR_line_MHz": 0.143}, "H16": {"Vzz_1e21_V_per_m2": 2.79, "asymmetry": 0.03, "isotope": "2H", "quadrupole_coupling_size_MHz": 0.193, "highest_NQR_line_MHz": 0.146}, "H17": {"Vzz_1e21_V_per_m2": 2.74, "asymmetry": 0.08, "isotope": "2H", "quadrupole_coupling_size_MHz": 0.189, "highest_NQR_line_MHz": 0.146}, "H18": {"Vzz_1e21_V_per_m2": 2.76, "asymmetry": 0.08, "isotope": "2H", "quadrupole_coupling_size_MHz": 0.191, "highest_NQR_line_MHz": 0.147}, "H19": {"Vzz_1e21_V_per_m2": 2.77, "asymmetry": 0.03, "isotope": "2H", "quadrupole_coupling_size_MHz": 0.191, "highest_NQR_line_MHz": 0.145}, "H20": {"Vzz_1e21_V_per_m2": 2.75, "asymmetry": 0.07, "isotope": "2H", "quadrupole_coupling_size_MHz": 0.19, "highest_NQR_line_MHz": 0.146}, "H21": {"Vzz_1e21_V_per_m2": 2.84, "asymmetry": 0.03, "isotope": "2H", "quadrupole_coupling_size_MHz": 0.196, "highest_NQR_line_MHz": 0.148}, "H22": {"Vzz_1e21_V_per_m2": 2.79, "asymmetry": 0.02, "isotope": "2H", "quadrupole_coupling_size_MHz": 0.193, "highest_NQR_line_MHz": 0.146}, "H23": {"Vzz_1e21_V_per_m2": 3.71, "asymmetry": 0.11, "isotope": "2H", "quadrupole_coupling_size_MHz": 0.256, "highest_NQR_line_MHz": 0.199}, "H24": {"Vzz_1e21_V_per_m2": 3.84, "asymmetry": 0.1, "isotope": "2H", "quadrupole_coupling_size_MHz": 0.265, "highest_NQR_line_MHz": 0.206}, "H25": {"Vzz_1e21_V_per_m2": 2.88, "asymmetry": 0.03, "isotope": "2H", "quadrupole_coupling_size_MHz": 0.199, "highest_NQR_line_MHz": 0.151}, "H26": {"Vzz_1e21_V_per_m2": 2.72, "asymmetry": 0.02, "isotope": "2H", "quadrupole_coupling_size_MHz": 0.188, "highest_NQR_line_MHz": 0.142}, "H27": {"Vzz_1e21_V_per_m2": 2.8, "asymmetry": 0.03, "isotope": "2H", "quadrupole_coupling_size_MHz": 0.194, "highest_NQR_line_MHz": 0.147}, "H28": {"Vzz_1e21_V_per_m2": 2.75, "asymmetry": 0.03, "isotope": "2H", "quadrupole_coupling_size_MHz": 0.19, "highest_NQR_line_MHz": 0.144}, "H29": {"Vzz_1e21_V_per_m2": 2.84, "asymmetry": 0.03, "isotope": "2H", "quadrupole_coupling_size_MHz": 0.196, "highest_NQR_line_MHz": 0.149}, "H30": {"Vzz_1e21_V_per_m2": 2.77, "asymmetry": 0.02, "isotope": "2H", "quadrupole_coupling_size_MHz": 0.192, "highest_NQR_line_MHz": 0.145}, "H31": {"Vzz_1e21_V_per_m2": 2.76, "asymmetry": 0.03, "isotope": "2H", "quadrupole_coupling_size_MHz": 0.191, "highest_NQR_line_MHz": 0.145}, "H32": {"Vzz_1e21_V_per_m2": 2.78, "asymmetry": 0.03, "isotope": "2H", "quadrupole_coupling_size_MHz": 0.192, "highest_NQR_line_MHz": 0.145}, "H33": {"Vzz_1e21_V_per_m2": 3.86, "asymmetry": 0.1, "isotope": "2H", "quadrupole_coupling_size_MHz": 0.267, "highest_NQR_line_MHz": 0.207}, "H34": {"Vzz_1e21_V_per_m2": 3.69, "asymmetry": 0.11, "isotope": "2H", "quadrupole_coupling_size_MHz": 0.255, "highest_NQR_line_MHz": 0.198}, "Cu1": {"Vzz_1e21_V_per_m2": -11.0, "asymmetry": 0.01, "Vzz_axis": "at 85° to its shortest bond (to N)", "isotope": "63Cu", "quadrupole_coupling_size_MHz": 58.7, "highest_NQR_line_MHz": 29.3}, "Cu2": {"Vzz_1e21_V_per_m2": -10.9, "asymmetry": 0.02, "Vzz_axis": "at 86° to its shortest bond (to N)", "isotope": "63Cu", "quadrupole_coupling_size_MHz": 57.9, "highest_NQR_line_MHz": 28.9}, "C1": {"Vzz_1e21_V_per_m2": 0.57, "asymmetry": 0.42}, "C2": {"Vzz_1e21_V_per_m2": 3.28, "asymmetry": 0.85}, "C3": {"Vzz_1e21_V_per_m2": 3.07, "asymmetry": 0.22}, "C4": {"Vzz_1e21_V_per_m2": 3.64, "asymmetry": 0.17}, "C5": {"Vzz_1e21_V_per_m2": -0.74, "asymmetry": 0.99}, "C6": {"Vzz_1e21_V_per_m2": -0.32, "asymmetry": 0.96}, "C7": {"Vzz_1e21_V_per_m2": 0.85, "asymmetry": 0.84}, "C8": {"Vzz_1e21_V_per_m2": -0.89, "asymmetry": 0.96}, "C9": {"Vzz_1e21_V_per_m2": -0.46, "asymmetry": 0.3}, "C10": {"Vzz_1e21_V_per_m2": -0.48, "asymmetry": 0.8}, "C11": {"Vzz_1e21_V_per_m2": 3.72, "asymmetry": 0.15}, "C12": {"Vzz_1e21_V_per_m2": 0.46, "asymmetry": 0.24}, "C13": {"Vzz_1e21_V_per_m2": 3.04, "asymmetry": 0.21}, "C14": {"Vzz_1e21_V_per_m2": 0.41, "asymmetry": 0.58}, "C15": {"Vzz_1e21_V_per_m2": 3.3, "asymmetry": 0.84}, "C16": {"Vzz_1e21_V_per_m2": 2.83, "asymmetry": 0.92}, "C17": {"Vzz_1e21_V_per_m2": -0.96, "asymmetry": 0.61}, "C18": {"Vzz_1e21_V_per_m2": -2.11, "asymmetry": 0.85}, "C19": {"Vzz_1e21_V_per_m2": -0.27, "asymmetry": 0.93}, "C20": {"Vzz_1e21_V_per_m2": 2.83, "asymmetry": 0.22}, "C21": {"Vzz_1e21_V_per_m2": 2.32, "asymmetry": 0.97}, "C22": {"Vzz_1e21_V_per_m2": 2.27, "asymmetry": 0.98}, "C23": {"Vzz_1e21_V_per_m2": -2.1, "asymmetry": 0.84}, "C24": {"Vzz_1e21_V_per_m2": 2.82, "asymmetry": 0.22}, "C25": {"Vzz_1e21_V_per_m2": -0.32, "asymmetry": 0.95}, "C26": {"Vzz_1e21_V_per_m2": -0.59, "asymmetry": 0.94}, "C27": {"Vzz_1e21_V_per_m2": 0.31, "asymmetry": 0.36}, "C28": {"Vzz_1e21_V_per_m2": 2.81, "asymmetry": 0.95}, "O1": {"Vzz_1e21_V_per_m2": -13.3, "asymmetry": 0.85, "isotope": "17O", "quadrupole_coupling_size_MHz": 8.23, "highest_NQR_line_MHz": 2.23}, "O2": {"Vzz_1e21_V_per_m2": -13.3, "asymmetry": 0.85, "isotope": "17O", "quadrupole_coupling_size_MHz": 8.21, "highest_NQR_line_MHz": 2.23}, "Cl1": {"Vzz_1e21_V_per_m2": 13.6, "asymmetry": 0.11, "isotope": "35Cl", "quadrupole_coupling_size_MHz": 26.9, "highest_NQR_line_MHz": 13.5}, "Cl2": {"Vzz_1e21_V_per_m2": 12.8, "asymmetry": 0.13, "isotope": "35Cl", "quadrupole_coupling_size_MHz": 25.3, "highest_NQR_line_MHz": 12.7}, "Cl3": {"Vzz_1e21_V_per_m2": 13.2, "asymmetry": 0.16, "isotope": "35Cl", "quadrupole_coupling_size_MHz": 26.1, "highest_NQR_line_MHz": 13.1}, "Cl4": {"Vzz_1e21_V_per_m2": 13.7, "asymmetry": 0.12, "isotope": "35Cl", "quadrupole_coupling_size_MHz": 27.0, "highest_NQR_line_MHz": 13.5}}}, "ground_state": {"method": "r²SCAN+rVV10", "program": "dft", "energy_above_hull_meV_per_atom": 190, "magnetic_order": "ferrimagnetic"}, "notes_on_the_results": {"notes": ["By Löwdin's projections, Cu1's d orbitals hold 9.37 electrons, and dxy + dx²−y² − (dxz + dyz)/2 − dz² is −0.52, with z along the axis of Vzz; Cu2's d orbitals hold 9.37 electrons, and dxy + dx²−y² − (dxz + dyz)/2 − dz² is −0.52, with z along the axis of Vzz. These counts move charge from anions to cations, so they compare only between sites with like neighbours, and to about 0.03 electron. A positive imbalance makes Vzz more positive, but uneven p orbitals, which aren't counted, often outweigh it.", "Where the asymmetry is near 1, Vzz's sign and axis say little.", "The remaining notes are on the crystal's structure and ground state.", "Its volume ends 6% smaller than in the measured structure from which it began. The calculation leaves out thermal and zero-point expansion.", "Its opposed Cu moments are equal, as in an antiferromagnet, and it counts as ferrimagnetic only because no symmetry relates their sites."]}, "run_times": {"this_property": ["r²SCAN+rVV10 single point with electric field gradients (74 atoms, 60 k-points, spin-polarised): 2.5 min on 16 vCPUs (AMD EPYC).", "r²SCAN+rVV10 single point (74 atoms, 60 k-points, spin-polarised): 3.0 min on 16 vCPUs (AMD EPYC).", "Together these used 87 vCPU-minutes."]}}